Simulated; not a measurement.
{"formula": "SrCaU2O8", "space_group": "R-3m", "property": "effective masses", "method": {"name": "r²SCAN without spin–orbit coupling or phonons, as the bare bands' conductivity masses, averaged over each edge's carriers at 300 K", "program": "The DFT code and BoltzTraP2 26.3.1"}, "notes": ["A carrier's mass is the harmonic mean over directions.", "The distance to the next band is the least at one k-point, among the states within 0.1 eV of the edge.", "Values are capped at 50 mₑ. A heavier mass is only rough, and the interpolation's noise can make it far too light.", "In reality an actinide's 5f bands are much changed by spin–orbit coupling and by correlation, which are left out, so the figures for any edge that is made of them are only a rough guide.", "Coordinates of k are in the reciprocal axes of the conventional cell.", "The remaining notes are on the crystal's structure and ground state.", "Where empty 5f levels set the gap, that in r²SCAN can be far narrower than a hybrid functional's, and we haven't tested it against measurement.", "With spin–orbit coupling a gap in r²SCAN is usually too narrow, so it needn't be nearer the real one than the gap without."], "caution": "Some of these results are doubtful; see the notes after them.", "values": {"electron_mass_mₑ": 4.1, "electron_masses_by_direction_mₑ": {"in the ab plane": 2.7, "along c": "over 50"}, "electron_density_of_states_mass_mₑ": 14, "effective_density_of_conduction_states_at_300_K_per_cm3": 1.3e+21, "conduction_bottom_at": "zone-boundary point k = (0, 0.5, 1)", "distance_to_the_next_conduction_band_eV": 0.0, "hole_mass_mₑ": 2.1, "hole_masses_by_direction_mₑ": {"in the ab plane": 1.6, "along c": 5.0}, "hole_density_of_states_mass_mₑ": 6.9, "effective_density_of_valence_states_at_300_K_per_cm3": 4.6e+20, "valence_top_at": "near k = (0.21, 0, 1.18)", "distance_to_the_next_valence_band_eV": 0.01}, "structure": {"cell": {"a": 3.898, "c": 36.173}, "sites": [["Sr", "3a", 0, 0, 0], ["Ca", "3b", 0, 0, 0.5], ["U", "6c", 0, 0, 0.2474], ["O", "6c", 0, 0, 0.0721], ["O", "6c", 0, 0, 0.1932], ["O", "6c", 0, 0, 0.302], ["O", "6c", 0, 0, 0.4335]], "relaxed_in": "r²SCAN", "starting_structure": "a calculated one from the Materials Project"}, "ground_state": {"method": "r²SCAN", "program": "dft", "energy_above_hull_meV_per_atom": 1, "magnetic_order": "none"}, "notes_on_the_results": {"notes": ["Electrons, whose edge lies at the zone-boundary point k = (0, 0.5, 1): 2.72 mₑ in the ab plane and 5400 along c, with a harmonic mean of 4.08. Their density-of-states mass, with all bands and valleys, is 14.0 mₑ. Two bands meet at the edge, to within 5 meV."], "on_the_method": {"known_error": "We have no test on bands as narrow as its electrons', whose masses depend strongly on the functional, and whose real carriers often hop as small polarons."}}, "run_times": {"this_property": ["r²SCAN single point with band energies, 2 runs (12 atoms, 100 k-points): 9 s (bands at 1 k-point) and 16 s (bands at 49 k-points) on 4 vCPUs (AMD EPYC).", "r²SCAN single point with band energies, 4 runs (12 atoms, 100 k-points): from 8 s (bands at 262 k-points) to 14 s (bands at 320 k-points) on 16 vCPUs (AMD EPYC), summing to 48 s.", "BoltzTraP2, band interpolation and Boltzmann transport (12 atoms, 9 bands, 553 irreducible k-points): 9 s on 4 vCPUs (Intel Xeon).", "Together these used 15 vCPU-minutes."]}}